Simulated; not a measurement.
{"series": "Permittivity and gap: rutile TiO₂ with n times 4 interstitial H and 1 Ti vacancy, in the lowest arrangement found, stress-free", "what_changes": "the share", "about": "These values are gathered from the members' own records, and the series may have further members that aren't given here. A pair of members is compared in the methods that have both. The methods disagree on it if two put it in opposite orders, each by more than any stated margin, and it's otherwise too close to tell if one is within that margin. Signs are counted likewise. A percentage is null where the mean size is within the margin. Agreement between methods doesn't show that they're right.", "quantities": [{"quantity": "1000 over the mean static permittivity", "methods_and_checks": [{"for": ["n = 0"], "about": "DFT in VASP at 0 K, in small ordered cells, from structures that the learned potential PET-MAD proposed. Each functional has its own relaxations. A ferroelectric cell's permittivity is that of one frozen domain. So a dopant or strain that makes it more polar can lower it here, and yet raise it at room temperature, by bringing the Curie point nearer. No such permittivity has a check against measurements. Of the checks against measurements that bear on such cells, r²SCAN+rVV10 passed 1 and missed 2, as the members' records say. Undoped rutile TiO₂ is much too soft here. Its permittivity in r²SCAN+rVV10 is about 270 along a and 440 along c, against a measured 90 and 167 at room temperature, and 115 and 251 at 4 K (Samara and Peercy). So it probably turns polar too readily with strain or dopants. In PBEsol even the stress-free crystal distorts, by its vibration at (½, ½, ¼), which the real one doesn't."}, {"for": ["n = 1 in 16 formula units, Ti₁₅H₄O₃₂", "n = 1 in 8 formula units, Ti₇H₄O₁₆"], "about": "DFT in VASP at 0 K, in small ordered cells, from structures that the learned potential PET-MAD proposed. Each functional has its own relaxations. A ferroelectric cell's permittivity is that of one frozen domain. So a dopant or strain that makes it more polar can lower it here, and yet raise it at room temperature, by bringing the Curie point nearer. No such permittivity has a check against measurements. Of the checks against measurements that bear on such cells, r²SCAN+rVV10 passed 1 and missed 3, as the members' records say. It missed the check of changes with doping and alloying. A doped cell is one arrangement in one shape of cell, either of which can decide the sign of a change. Undoped rutile TiO₂ is much too soft here. Its permittivity in r²SCAN+rVV10 is about 270 along a and 440 along c, against a measured 90 and 167 at room temperature, and 115 and 251 at 4 K (Samara and Peercy). So it probably turns polar too readily with strain or dopants. In PBEsol even the stress-free crystal distorts, by its vibration at (½, ½, ¼), which the real one doesn't."}], "members": [{"member": "n = 0", "note": "Its own record lists a doubt.", "r²SCAN+rVV10": 3.1, "PBEsol": 2.1, "LDA": 4.1}, {"member": "n = 1 in 16 formula units, Ti₁₅H₄O₃₂", "note": "By formal charges, its ions' shifts give a polarisation in µC/cm² of 6.9 in r²SCAN+rVV10, 8.5 in PBEsol and 5.9 in the LDA. Its own record lists a doubt.", "r²SCAN+rVV10": 4.8, "PBEsol": 3.2, "LDA": 6.5}, {"member": "n = 1 in 8 formula units, Ti₇H₄O₁₆", "note": "By formal charges, its ions' shifts give a polarisation in µC/cm² of 13.8 in r²SCAN+rVV10, 14.7 in PBEsol and 10.6 in the LDA. Its own record lists a doubt.", "r²SCAN+rVV10": 14.1, "PBEsol": 13.3, "LDA": 13.4}], "agreement": {"margin": 0.4, "all methods": {"on_each_member's_sign": {"agree": 3, "disagree": 0}, "on_each_pair's_order": {"agree": 3, "disagree": 0}}, "PBEsol against r²SCAN+rVV10": {"on_each_member's_sign": {"agree": 3, "disagree": 0}, "on_each_pair's_order": {"agree": 3, "disagree": 0}, "mean_difference": -1.13, "mean_absolute_difference_as_percent_of_the_mean_size": 15.5, "mean_absolute_difference_in_changes_between_members_as_percent_of_their_mean_size": 7.3}, "LDA against r²SCAN+rVV10": {"on_each_member's_sign": {"agree": 3, "disagree": 0}, "on_each_pair's_order": {"agree": 3, "disagree": 0}, "mean_difference": 0.667, "mean_absolute_difference_as_percent_of_the_mean_size": 15.5, "mean_absolute_difference_in_changes_between_members_as_percent_of_their_mean_size": 21.8}}}, {"quantity": "the permittivity between fields of ±1 MV/cm along the most polarisable axis", "methods_and_checks": [{"for": ["n = 0"], "about": "DFT in VASP at 0 K, in small ordered cells, from structures that the learned potential PET-MAD proposed. Each functional has its own relaxations. Of the checks against measurements that bear on such cells, r²SCAN+rVV10 passed none and missed 1, as the members' records say."}, {"for": ["n = 1 in 16 formula units, Ti₁₅H₄O₃₂", "n = 1 in 8 formula units, Ti₇H₄O₁₆"], "about": "DFT in VASP at 0 K, in small ordered cells, from structures that the learned potential PET-MAD proposed. Each functional has its own relaxations. Of the checks against measurements that bear on such cells, r²SCAN+rVV10 passed none and missed 1, as the members' records say. A doped cell is one arrangement in one shape of cell, either of which can decide the sign of a change."}], "members": [{"member": "n = 0", "note": "Its own record lists a doubt.", "r²SCAN+rVV10": 304.0, "PBEsol": 415.0, "LDA": 272.0}, {"member": "n = 1 in 16 formula units, Ti₁₅H₄O₃₂", "note": "Its own record lists a doubt.", "r²SCAN+rVV10": 199.0, "PBEsol": 257.0, "LDA": 176.0}, {"member": "n = 1 in 8 formula units, Ti₇H₄O₁₆", "note": "Its own record lists a doubt.", "r²SCAN+rVV10": 82.7, "PBEsol": 90.7, "LDA": 84.2}], "agreement": {"margin": 8.2, "all methods": {"on_each_member's_sign": {"agree": 3, "disagree": 0}, "on_each_pair's_order": {"agree": 3, "disagree": 0}}, "PBEsol against r²SCAN+rVV10": {"on_each_member's_sign": {"agree": 3, "disagree": 0}, "on_each_pair's_order": {"agree": 3, "disagree": 0}, "mean_difference": 59.0, "mean_absolute_difference_as_percent_of_the_mean_size": 30.2, "mean_absolute_difference_in_changes_between_members_as_percent_of_their_mean_size": 46.5}, "LDA against r²SCAN+rVV10": {"on_each_member's_sign": {"agree": 3, "disagree": 0}, "on_each_pair's_order": {"agree": 3, "disagree": 0}, "mean_difference": -17.8, "mean_absolute_difference_as_percent_of_the_mean_size": 9.6, "mean_absolute_difference_in_changes_between_members_as_percent_of_their_mean_size": 15.1}}}, {"quantity": "the gap, in eV", "methods_and_checks": [{"for": ["n = 0"], "about": "DFT in VASP at 0 K, in small ordered cells, from structures that the learned potential PET-MAD proposed. Each functional has its own relaxations, but for the hybrids and any G₀W₀, which are on the r²SCAN+rVV10 structures. Of the checks against measurements that bear on such cells, HSE06 passed 1 and missed none, as the members' records say."}, {"for": ["n = 1 in 16 formula units, Ti₁₅H₄O₃₂", "n = 1 in 8 formula units, Ti₇H₄O₁₆"], "about": "DFT in VASP at 0 K, in small ordered cells, from structures that the learned potential PET-MAD proposed. Each functional has its own relaxations, but for the hybrids and any G₀W₀, which are on the r²SCAN+rVV10 structures. Of the checks against measurements that bear on such cells, HSE06 passed 1 and missed none, as the members' records say. A doped cell is one arrangement in one shape of cell, either of which can decide the sign of a change."}], "members": [{"member": "n = 0", "note": "Its own record lists a doubt.", "r²SCAN+rVV10": 2.21, "PBEsol": 1.87, "LDA": 1.84, "HSE06": 3.4, "dielectric-dependent hybrid": 3.0, "G₀W₀": 3.56}, {"member": "n = 1 in 16 formula units, Ti₁₅H₄O₃₂", "note": "Its own record lists a doubt.", "r²SCAN+rVV10": 2.31, "PBEsol": 1.96, "LDA": 1.91, "HSE06": 3.5, "dielectric-dependent hybrid": 3.21}, {"member": "n = 1 in 8 formula units, Ti₇H₄O₁₆", "note": "Its own record lists a doubt.", "r²SCAN+rVV10": 2.67, "PBEsol": 2.3, "LDA": 2.24, "HSE06": 3.89, "dielectric-dependent hybrid": 3.74}], "agreement": {"margin": 0.02, "all methods": {"on_each_member's_sign": {"agree": 3, "disagree": 0}, "on_each_pair's_order": {"agree": 3, "disagree": 0}}, "PBEsol against r²SCAN+rVV10": {"on_each_member's_sign": {"agree": 3, "disagree": 0}, "on_each_pair's_order": {"agree": 3, "disagree": 0}, "mean_difference": -0.353, "mean_absolute_difference_as_percent_of_the_mean_size": 14.7, "mean_absolute_difference_in_changes_between_members_as_percent_of_their_mean_size": 6.5}, "LDA against r²SCAN+rVV10": {"on_each_member's_sign": {"agree": 3, "disagree": 0}, "on_each_pair's_order": {"agree": 3, "disagree": 0}, "mean_difference": -0.4, "mean_absolute_difference_as_percent_of_the_mean_size": 16.7, "mean_absolute_difference_in_changes_between_members_as_percent_of_their_mean_size": 13.0}, "HSE06 against r²SCAN+rVV10": {"on_each_member's_sign": {"agree": 3, "disagree": 0}, "on_each_pair's_order": {"agree": 3, "disagree": 0}, "mean_difference": 1.2, "mean_absolute_difference_as_percent_of_the_mean_size": 50.1, "mean_absolute_difference_in_changes_between_members_as_percent_of_their_mean_size": 6.5}, "dielectric-dependent hybrid against r²SCAN+rVV10": {"on_each_member's_sign": {"agree": 3, "disagree": 0}, "on_each_pair's_order": {"agree": 3, "disagree": 0}, "mean_difference": 0.92, "mean_absolute_difference_as_percent_of_the_mean_size": 38.4, "mean_absolute_difference_in_changes_between_members_as_percent_of_their_mean_size": 60.9}}}]}